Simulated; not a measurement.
{"formula": "SnVF4", "space_group": "Cmmm", "property": "Bader charges", "method": {"name": "r²SCAN+U (U = 1 eV on V), with Bader's analysis of the density", "program": "our DFT code", "known_error": "In our tests on over 100 crystals, our DFT code's and VASP's mean charges of an element differed by 0.01 e in the median, and by about 0.3 e at most, in perchlorates, where our DFT code's match a calculation with all the electrons."}, "notes": ["A Bader charge is not an oxidation state: in a salt it's usually smaller, and in an alloy it also counts how the atoms share the space.", "Our own script averages the atoms' charges, and gives any maximum of the density on a bond between two like atoms of a non-metal or metalloid to those atoms.", "The values leave out spin–orbit coupling.", "The remaining notes are on the crystal's structure and ground state.", "In our tests on five chlorides and bromides, the gap in r²SCAN with a U was up to 1.5 eV too narrow. We have tested no fluoride, whose gap may be several eV too narrow.", "r²SCAN+U can choose the wrong magnetic order, or give one to a crystal that really has none."], "caution": "The crystal's structure or ground state is in some doubt; see the notes after the results.", "values": {"mean_charges_e": {"Sn": 1.67, "V": 1.63, "F": -0.82}, "mean_basin_volumes_Å3": {"Sn": 19.4, "V": 11.4, "F": 15.7}}, "structure": {"cell": {"a": 7.308, "b": 7.466, "c": 3.43}, "sites": [["Sn", "2a", 0, 0, 0], ["V", "2c", 0.5, 0, 0.5], ["F", "4g", 0.326, 0, 0], ["F", "4j", 0, 0.2231, 0.5]], "relaxed_in": "r²SCAN+U (U = 1 eV on V)", "starting_structure": "a calculated one from the Alexandria database"}, "ground_state": {"method": "r²SCAN+U", "program": "our DFT code", "energy_above_hull_meV_per_atom": 158, "magnetic_order": "ferromagnetic", "kind_of_order_is_decided_in_this_method": false}, "notes_on_the_results": {"notes": ["The remaining notes are on the crystal's structure and ground state.", "The magnetic order is undecided, since the lowest states are too close to rank with confidence.", "The gap depends on the order: in r²SCAN+U and on the same k-points, another state, with opposed spins and no net moment, has a gap that is 0.08 eV wider."]}, "run_times": {"this_property": ["Our DFT code, r²SCAN+U single point with Bader charges (6 atoms, 512 k-points, spin-polarised): 33 s on 4 vCPUs (AMD EPYC)."]}}